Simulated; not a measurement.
{"title": "Ir dissolved in β-W", "series": ["Guests in β-W, between the sites", "Guests in β-W, on the host's site", "Ir in elemental metals, between the sites", "Ir in elemental metals, on the host's site"], "method": "Plane-wave PAW DFT in our DFT code, in a neutral periodic cell of the ideal crystal, of fixed size, at 0 K, with no zero-point energy or spin–orbit coupling. The learned potential PET-OMat-S 1.0 proposed starting structures, and gives none of the values. r²SCAN relaxed them with quicker settings: a 2×2×2 k-mesh, a smearing of 0.2 eV, coarser grids, larger cores for a host's late metals, and plane waves that fade out around 390 eV. r²SCAN's energies are single points at those structures, on a 5×5×5 mesh (interpolated from a coarser one) with that cutoff at 570 eV and a search for lower electronic and magnetic states, and are extrapolated from a smearing of 0.1 eV to none. PBEsol, RPBE and optB86b-vdW gave single points on the coarse mesh, with spin only where r²SCAN has moments and with those structures stretched to each one's own lattice, and take r²SCAN's correction for the mesh.", "definitions": "A solution energy is that of putting one guest atom in the crystal, and is positive where that costs energy. The guest comes from face-centred cubic Ir. A removed host atom joins the host. A relaxation volume is by how much the defect would swell a free crystal, from the cell's pressure. The strain energy is roughly what that swelling would take off the solution energy, and hasn't been taken off. A route's highest saddle includes the making of any vacancy, and so is its activation energy in equilibrium, along its easiest direction. Routes and sites that aren't listed aren't compared, and may be lower.", "known_errors": "These solution energies haven't been checked against measurements. Fast diffusers' activation energies in Ti and Zr were on average 24% off the measured ones. That misses our mark for the values. In metals, solutes' activation energies by vacancies were on average 6% off the measured ones, and their differences 74%. That misses our mark for the differences. In tests, a final mesh 1.6 times as dense moved 9 solution energies by 0.03 eV on average (0.9% of their size, and 0.06 eV at most). Cells of twice the size moved 15 solution energies by 0.05 eV on average (1.4% of their size, and 0.19 eV at most). VASP in our DFT code's place moved 9 solution energies by 0.01 eV on average (0.3% of their size, and 0.03 eV at most).", "host": {"name": "β-W", "structure": "A15 (the β phase)", "space_group": "Pm-3n (223)", "r²SCAN lattice constants, Å": [5.054, 5.054, 5.054], "r²SCAN bulk modulus, GPa": 314, "supercell": "128 sites, at least 14.29 Å from their images"}, "sites": {"on the W site": {"solution energy, eV": {"r²SCAN": -0.54, "PBEsol": -0.54, "RPBE": -0.49, "optB86b-vdW": -0.51}, "agreement": "r²SCAN, PBEsol, RPBE and optB86b-vdW put it from -0.54 to -0.49 eV, a spread of 9% of r²SCAN's value.", "in r²SCAN": {"guest's nearest atoms' distances, Å": {"W": [2.82, 2.82, 2.82, 2.82, 2.82, 2.82, 2.82, 2.82, 2.82, 2.82, 2.82, 2.82]}, "guest's Bader charge, e": -1.58, "guest's Bader volume, Å³": 19.5, "guest's moment, μB": 0.0, "relaxation volume, Å³": -2.6, "those distances in the perfect crystal, Å": {"W": [2.83, 2.83, 2.83, 2.83, 2.83, 2.83, 2.83, 2.83, 2.83, 2.83, 2.83, 2.83]}, "guest's distance from the site, Å": 0.0, "largest move of a host atom, Å": 0.02, "strain energy of the fixed cell, eV": 0.0, "atoms around the guest (x y z from it, Å)": "W -1.26 0.00 2.52; W 1.26 0.00 2.52; W -1.26 0.00 -2.52; W 1.26 0.00 -2.52; W 2.52 -1.26 0.00; W 0.00 -2.52 -1.27; W 0.00 2.52 -1.27; W 0.00 -2.52 1.27; W -2.52 -1.26 0.00; W 0.00 2.52 1.27; W 2.52 1.27 0.00; W -2.52 1.27 0.00", "each Wyckoff site's energy over the lowest, with the quicker settings, eV": [["2a", 0.0], ["6c", 1.09]]}}, "added, as an interstitial": {"solution energy, eV": {"r²SCAN": 7.0, "PBEsol": 6.9, "RPBE": 6.51, "optB86b-vdW": 6.67}, "agreement": "r²SCAN, PBEsol, RPBE and optB86b-vdW put it from 6.51 to 7.00 eV, a spread of 7% of r²SCAN's value.", "in r²SCAN": {"form": "The guest lies off the sites, 1.78 Å from the nearest.", "guest's nearest atoms' distances, Å": {"W": [2.35, 2.35, 2.35, 2.4, 2.4]}, "guest's Bader charge, e": -1.47, "guest's Bader volume, Å³": 17.6, "guest's moment, μB": 0.0, "relaxation volume, Å³": 23.5, "atoms around the guest (x y z from it, Å)": "W 1.66 -0.01 1.66; W -0.01 1.66 -1.66; W -1.66 -1.66 0.00; W 1.38 -1.39 -1.39; W -1.39 1.38 1.39; W 2.52 1.26 -1.30; W 1.26 2.52 1.30; W -1.27 -1.30 -2.53; W -2.54 1.29 -1.26; W 1.29 -2.54 1.26; W -1.30 -1.27 2.53", "strain energy of the fixed cell, eV": 0.26}}}, "compared": {"lowest of these sites": {"r²SCAN": "W site", "PBEsol": "W site", "RPBE": "W site", "optB86b-vdW": "W site"}, "each route's highest saddle over the guest on its lowest site, eV": {"as an interstitial": {"r²SCAN": 8.05, "PBEsol": 7.91, "RPBE": 7.51, "optB86b-vdW": 7.66}, "by vacancies": {"r²SCAN": 7.01, "PBEsol": 6.85, "RPBE": 6.49, "optB86b-vdW": 6.62}}, "lowest of these routes": {"r²SCAN": "by vacancies", "PBEsol": "by vacancies", "RPBE": "by vacancies", "optB86b-vdW": "by vacancies"}}, "run_times": ["r²SCAN relaxation of the perfect supercell, in our DFT code (128 atoms): 149 s on 16 vCPUs (AMD EPYC).", "r²SCAN single points at the full cutoff, on the fine mesh with a search for lower electronic states, and on the coarse mesh, in our DFT code, 4 runs (128 to 129 atoms): 57 to 64 s each on one H100.", "single points in PBEsol, RPBE, optB86b-vdW, in our DFT code, 3 runs (128 to 129 atoms): 12 to 20 s each on one H100.", "relaxations of a reference crystal or molecule in each functional, in our DFT code, 6 runs (1 to 8 atoms): 8 to 31 s each on 8 vCPUs (AMD EPYC, AMD EPYC 9755).", "a search for single sites' forms with the learned potential PET-OMat-S 1.0, which only proposes structures (128 atoms): 64 s on 4 vCPUs (AMD EPYC).", "r²SCAN relaxations of one site, in our DFT code (128 atoms): 930 s on 8 vCPUs (AMD EPYC 9755).", "a search for forms and paths with the learned potential PET-OMat-S 1.0, which only proposes structures (129 atoms): 603 s on 8 vCPUs (AMD EPYC).", "a stretch of the search for the lowest path, which is many r²SCAN relaxations and elastic bands, in our DFT code (129 atoms): 169 s on one H100."]}